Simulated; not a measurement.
{"formula": "Mn5Cr(PO4)6", "space_group": "P1", "property": "Bader charges", "method": {"name": "r²SCAN+U (U = 1.7 eV on Mn and 1 eV on Cr), with Bader's analysis of the density", "program": "our DFT code", "known_error": "In our tests on over 100 crystals, our DFT code's and VASP's mean charges of an element differed by 0.01 e in the median, and by about 0.3 e at most, in perchlorates, where our DFT code's match a calculation with all the electrons."}, "notes": ["Sites are numbered by element in the order of the structure's list, and are given only where an element's atoms differ by 0.05 e or more.", "A Bader charge is not an oxidation state: in a salt it's usually smaller, and in an alloy it also counts how the atoms share the space.", "Our own script averages the atoms' charges, and gives any maximum of the density on a bond between two like atoms of a non-metal or metalloid to those atoms.", "The remaining notes are on the crystal's structure and ground state.", "In our tests on oxides, the gap in r²SCAN with a U missed measured ones by 0.5 eV on average, and was about as often too wide as too narrow.", "r²SCAN+U can choose the wrong magnetic order, or give one to a crystal that really has none.", "With a U, an order of the d orbitals can distort a crystal far more than it really does."], "caution": "The crystal's structure or ground state is in some doubt; see the notes after the results.", "structure": {"cell": {"a": 8.409, "b": 8.418, "c": 8.442, "alpha": 60.41, "beta": 60.43, "gamma": 89.83}, "sites": [["Mn", "1a", 0, 0, 0], ["Mn", "1a", 0.0679, 0.3527, 0.2971], ["Mn", "1a", 0.141, 0.7123, 0.5762], ["Mn", "1a", 0.4996, 0.4966, 0.0056], ["Mn", "1a", 0.5726, 0.8553, 0.2919], ["Cr", "1a", 0.6445, 0.2129, 0.5748], ["P", "1a", 0.3188, 0.1034, 0.0829], ["P", "1a", 0.3207, 0.4009, 0.494], ["P", "1a", 0.321, 0.814, 0.7908], ["P", "1a", 0.8141, 0.6009, 0.5112], ["P", "1a", 0.8205, 0.891, 0.7909], ["P", "1a", 0.8243, 0.3202, 0.0749], ["O", "1a", 0.0023, 0.6682, 0.4806], ["O", "1a", 0.0046, 0.4822, 0.8561], ["O", "1a", 0.0073, 0.8568, 0.6663], ["O", "1a", 0.1324, 0.0574, 0.1043], ["O", "1a", 0.1351, 0.2441, 0.6937], ["O", "1a", 0.1363, 0.8408, 0.9302], ["O", "1a", 0.3116, 0.2695, 0.1188], ["O", "1a", 0.3145, 0.6135, 0.9593], ["O", "1a", 0.3174, 0.4346, 0.2958], ["O", "1a", 0.3259, 0.797, 0.6125], ["O", "1a", 0.3262, 0.9333, 0.2724], ["O", "1a", 0.3293, 0.5974, 0.4714], ["O", "1a", 0.4998, 0.1519, 0.8723], ["O", "1a", 0.5033, 0.3677, 0.4756], ["O", "1a", 0.5033, 0.9739, 0.6602], ["O", "1a", 0.635, 0.355, 0.1085], ["O", "1a", 0.6353, 0.5239, 0.7408], ["O", "1a", 0.6387, 0.7327, 0.9062], ["O", "1a", 0.7856, 0.7632, 0.3462], ["O", "1a", 0.8045, 0.8995, 0.9766], ["O", "1a", 0.8106, 0.1266, 0.0959], ["O", "1a", 0.8345, 0.0872, 0.6148], ["O", "1a", 0.8363, 0.4385, 0.4733], ["O", "1a", 0.8398, 0.2989, 0.2581]], "relaxed_in": "r²SCAN+U (U = 1.7 eV on Mn and 1 eV on Cr)", "starting_structure": "a calculated one from the Materials Project"}, "values": {"mean_charges_e": {"Mn": 1.91, "Cr": 2.02, "P": 3.9, "O": -1.46}, "charges_of_unlike_sites_e": {"Mn1": 1.99, "Mn2": 1.64, "Mn3": 2.15, "Mn4": 2.14, "Mn5": 1.64, "O1": -1.42, "O2": -1.43, "O3": -1.42, "O4": -1.47, "O5": -1.52, "O6": -1.47, "O7": -1.43, "O8": -1.43, "O9": -1.42, "O10": -1.42, "O11": -1.43, "O12": -1.42, "O13": -1.49, "O14": -1.49, "O15": -1.49, "O16": -1.42, "O17": -1.42, "O18": -1.43, "O19": -1.53, "O20": -1.48, "O21": -1.47, "O22": -1.5, "O23": -1.5, "O24": -1.5}, "mean_basin_volumes_Å3": {"Mn": 8.7, "Cr": 7.6, "P": 2.8, "O": 14.9}}, "ground_state": {"method": "r²SCAN+U", "program": "our DFT code", "energy_above_hull_meV_per_atom": 48, "magnetic_order": "ferrimagnetic"}, "notes_on_the_results": {"notes": ["The remaining notes are on the crystal's structure and ground state.", "The crystal's relaxation began in space group R3 with 36 atoms in the primitive cell, and didn't keep that symmetry."]}, "run_times": {"this_property": ["Our DFT code, r²SCAN+U single point with Bader charges (36 atoms, 144 k-points, spin-polarised): 4.6 min on 16 vCPUs (AMD EPYC)."]}}